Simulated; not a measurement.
{"formula": "MgV2O6", "space_group": "Pbcn", "property": "band gap under pressure", "method": {"name": "r²SCAN, from cells of slightly less and more volume with the shape and atoms relaxed, at 0 K", "program": "dft", "known_error": "In our tests of r²SCAN on nine mostly stiff crystals without moments, the gap's dE/d ln V was on average 1.0 eV from the measured one and its dE/dP 7 meV per GPa, though a soft crystal's error per GPa can be many times that."}, "notes": ["The remaining notes are on the crystal's structure and ground state.", "A real form can lie above another if it is made at high pressure or temperature. DFT can also misrank two forms, as r²SCAN puts rutile above anatase, and hcp Co above bcc.", "In our tests on thirteen oxides of pentavalent V, the gap in r²SCAN was from 13% narrower than the measured one to 30% wider, and more often wider."], "caution": "Some of these results are doubtful; see the notes after them.", "values": {"gap_slope_with_pressure_meV_per_GPa": -3.6, "gap_slope_with_log_volume_eV": 0.54, "least_direct_gap_slope_with_log_volume_eV": 0.44, "hydrostatic_bulk_modulus_GPa": 149}, "structure": {"cell": {"a": 13.548, "b": 5.57, "c": 4.8}, "sites": [["Mg", "4c", 0, 0.1825, 0.25], ["V", "8d", 0.1624, 0.3154, 0.7452], ["O", "8d", 0.0837, 0.1219, 0.6022], ["O", "8d", 0.0986, 0.401, 0.0476], ["O", "8d", 0.2464, 0.3617, 0.4021]], "relaxed_in": "r²SCAN", "starting_structure": "a calculated one from the Materials Project"}, "ground_state": {"method": "r²SCAN", "program": "dft", "energy_above_hull_meV_per_atom": 21, "band_gap_eV": 2.48, "magnetic_order": "none"}, "notes_on_the_results": {"notes": ["With 2% less and more volume (steps of 0.02 in ln V), and the shape and atoms relaxed, the pressure changes by +3.15 and −2.80 GPa, which is a bulk modulus of 149 GPa. Each 1% of volume changes a by 0.30%, b by 0.43% and c by 0.27%.", "The r²SCAN gap changes by −9 meV when squeezed and by +13 meV when stretched, so dE/d ln V is 0.54 eV and dE/dP is −3.6 meV per GPa.", "The least direct gap changes by −7 meV when squeezed and by +11 meV when stretched, so its dE/d ln V is 0.44 eV and its dE/dP is −3.0 meV per GPa.", "A slope of under 1 eV in the volume is within the method's error, so even its sign is unsure.", "The remaining notes are on the crystal's structure and ground state.", "The crystal lies 21 meV per atom above another structure of this formula, one built by analogy with a form of NiV₂O₆, in space group C2/c.", "Another structure of this formula, a measured one (COD 1522587) in space group C2/m, lies 8 meV per atom below the crystal."]}, "run_times": {"this_property": ["r²SCAN relaxation in a fixed cell, 6 runs (36 atoms, 100 k-points): from 15 s (2 steps) to 43 s (6 steps) on 16 vCPUs (AMD EPYC), summing to 3.0 min.", "r²SCAN single point with band energies, 3 runs (36 atoms, 24 k-points): from 11 s (bands at 36 k-points) to 15 s (bands at 38 k-points) on 16 vCPUs (AMD EPYC), summing to 40 s.", "Together these used 58 vCPU-minutes."]}}